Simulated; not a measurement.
{"formula": "YPtSn2", "space_group": "Cmcm", "property": "orbital make-up of the electronic states", "method": {"name": "r²SCAN, with Löwdin's projections of the states", "program": "our DFT code", "known_error": "In our tests on 61 crystals, our DFT code and VASP agreed within 0.05 eV on a centre and 1 point on a share nine times in ten, but another choice of orbitals often changes a share by 10 to 60% of itself, and typically moves a centre by 0.1 eV, or by 0.3 for an early metal's d and 0.7 for a metal's p."}, "notes": ["Our DFT code projects the states on free atoms' orbitals, made orthogonal by Löwdin's method, and our own script averages over energy, so counts and shares are approximate.", "A shell's centre is the mean energy of the middle 80% of its filled states, over all its element's atoms, and its marks are the means around their 10% and 90% points. Its count includes its share of the bonds, so a formally empty shell has one too.", "Energies are from the Fermi level, and states are counted down to −12 eV, or −17 for Y 4d, Sn 5s and Sn 5p. A shell may have gaps between its marks, so its centre is a mean and needn't be a level. Weight in a distant band can pull a mark far out, and the centre too.", "Densities of states are of both spins, and are converged to about 5%, except beside narrow peaks and in dips. Those at the Fermi level are averaged over about 0.1 eV, so beside a steep edge they take in its tail.", "The rest of the states lies in shells that aren't named, such as most elements' outer s, or in no orbital, as between the atoms. Most metals' empty p shells aren't projected on, so their neighbours' counts and shares take in part of that weight.", "The d shell of Y is wide enough to take in part of the neighbours' states, so its weight in the filled states and at the Fermi level can be too high.", "These states are calculated without spin–orbit coupling, which would split Pt 5d and Sn 5p.", "The remaining notes are on the crystal's structure and ground state.", "r²SCAN puts grey tin, the reference for Sn, about 0.1 eV per atom too far below white tin, the metal (against the real difference in Mehl et al., arXiv:2010.07168). So a metal's formation energy can be about 0.1 eV too high for each Sn atom, as our fit to measured intermetallics also finds, with a wide scatter. That changes its energy above the hull only where elemental Sn is a competing phase."], "caution": "The crystal's structure or ground state is in some doubt; see the notes after the results.", "values": {"filled_shells": {"Y 4d": {"electrons_per_atom": 2.0, "centre_eV": -2.42, "lower_mark_eV": -7.1, "upper_mark_eV": -0.4}, "Pt 5d": {"electrons_per_atom": 9.1, "centre_eV": -3.97, "lower_mark_eV": -5.5, "upper_mark_eV": -2.2}, "Sn 5s": {"electrons_per_atom": 1.3, "centre_eV": -8.27, "lower_mark_eV": -10.7, "upper_mark_eV": -2.8}, "Sn 5p": {"electrons_per_atom": 2.8, "centre_eV": -3.7, "lower_mark_eV": -7.7, "upper_mark_eV": -0.9}}, "states_at_the_fermi_level_per_eV_per_atom": 0.3, "mean_states_per_eV_per_atom_in_ranges_from_the_fermi_level": {"−1.5 to 0 eV": 0.45, "−0.3 to 0 eV": 0.34, "0 to 0.3 eV": 0.33, "0 to 1.5 eV": 0.43}, "shares_at_the_fermi_level_percent": {"Y 4d": 39, "Sn 5p": 29, "Pt 5d": 15, "Sn 5s": 10, "the rest": 8}, "states_at_the_fermi_level_per_eV_per_atom_of_its_element": {"Y 4d": 0.48, "Pt 5d": 0.18, "Sn 5s": 0.059, "Sn 5p": 0.18}}, "structure": {"cell": {"a": 4.246, "b": 19.618, "c": 4.546}, "sites": [["Y", "4c", 0, 0.1054, 0.25], ["Pt", "4c", 0, 0.3299, 0.25], ["Sn", "4c", 0, 0.4605, 0.25], ["Sn", "4c", 0, 0.7458, 0.25]], "relaxed_in": "r²SCAN", "starting_structure": "a guess, made by putting other elements into a structure that a learned potential had relaxed, and scaling its cell"}, "ground_state": {"method": "r²SCAN", "program": "our DFT code", "energy_above_hull_meV_per_atom": 148, "magnetic_order": "none"}, "notes_on_the_results": {"notes": ["Within 1.5 eV of the Fermi level the density of states, per eV and atom and averaged over about 0.1 eV, is highest (0.85) at +1.35 eV. Within 1.5 eV of the Fermi level it is lowest (0.27) at +0.90 eV.", "The remaining notes are on the crystal's structure and ground state.", "Another structure of this formula, one built by analogy with a form of YPtGe₂, in space group Immm, lies 70 meV per atom below the crystal."]}, "run_times": {"this_property": ["Our DFT code, r²SCAN single point with density of states (8 atoms, 648 k-points, 3,840-point k-mesh for the density of states): 50 s on 16 vCPUs (AMD EPYC)."]}}